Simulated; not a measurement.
{"formula": "Cu5Au6In", "space_group": "P2/m", "property": "orbital make-up of the electronic states", "method": {"name": "r²SCAN, with Löwdin's projections of the states", "program": "our DFT code", "known_error": "In our tests on 61 crystals, our DFT code and VASP agreed within 0.05 eV on a centre and 1 point on a share nine times in ten, but another choice of orbitals often changes a share by 10 to 60% of itself, and typically moves a centre by 0.1 eV, or by 0.3 for an early metal's d and 0.7 for a metal's p."}, "notes": ["Our DFT code projects the states on free atoms' orbitals, made orthogonal by Löwdin's method, and our own script averages over energy, so counts and shares are approximate.", "A shell's centre is the mean energy of the middle 80% of its filled states, over all its element's atoms, and its marks are the means around their 10% and 90% points. Its count includes its share of the bonds, so a formally empty shell has one too.", "Energies are from the Fermi level, and states are counted down to −12 eV, or −17 for In 5s and In 5p. A shell may have gaps between its marks, so its centre is a mean and needn't be a level. Weight in a distant band can pull a mark far out, and the centre too.", "Densities of states are of both spins, and are converged to about 5%, except beside narrow peaks and in dips. Those at the Fermi level are averaged over about 0.1 eV, so beside a steep edge they take in its tail.", "These states are calculated without spin–orbit coupling, which would split Au 5d and In 5p."], "caution": "Some of these results are doubtful; see the notes after them.", "structure": {"cell": {"a": 4.589, "b": 5.895, "c": 6.907, "beta": 100.1}, "sites": [["Cu", "1a", 0, 0, 0], ["Cu", "2m", 0.2999, 0, 0.6782], ["Cu", "2n", 0.3086, 0.5, 0.6732], ["Au", "2j", 0.5, 0.2387, 0], ["Au", "4o", 0.2025, 0.2452, 0.3513], ["In", "1b", 0, 0.5, 0]], "relaxed_in": "r²SCAN", "starting_structure": "a calculated one from the Alexandria database"}, "values": {"filled_shells": {"Cu 3d": {"electrons_per_atom": 9.8, "centre_eV": -2.54, "lower_mark_eV": -4.4, "upper_mark_eV": -1.8}, "Au 5d": {"electrons_per_atom": 9.7, "centre_eV": -4.88, "lower_mark_eV": -6.4, "upper_mark_eV": -2.6}, "In 5s": {"electrons_per_atom": 1.3, "centre_eV": -6.68, "lower_mark_eV": -9.6, "upper_mark_eV": -1.2}, "In 5p": {"electrons_per_atom": 2.7, "centre_eV": -4.28, "lower_mark_eV": -7.6, "upper_mark_eV": -0.6}}, "states_at_the_fermi_level_per_eV_per_atom": 0.29, "mean_states_per_eV_per_atom_in_ranges_from_the_fermi_level": {"−1.5 to 0 eV": 0.33, "−0.3 to 0 eV": 0.3, "0 to 0.3 eV": 0.28, "0 to 1.5 eV": 0.26}, "shares_at_the_fermi_level_percent": {"Cu 3d": 15, "Au 5d": 15, "In 5p": 13, "In 5s": 3, "the rest": 53}, "states_at_the_fermi_level_per_eV_per_atom_of_its_element": {"Cu 3d": 0.1, "Au 5d": 0.085, "In 5s": 0.12, "In 5p": 0.46}}, "ground_state": {"method": "r²SCAN", "program": "our DFT code", "energy_above_hull_meV_per_atom": 27, "magnetic_order": "none"}, "notes_on_the_results": {"notes": ["Within 1.5 eV of the Fermi level the density of states, per eV and atom and averaged over about 0.1 eV, is highest (0.47) at the lower end of that range. Within 1.5 eV of the Fermi level it is lowest (0.22) at the upper end of that range.", "The rest of the states lies in shells that aren't named, such as most elements' outer s, or in no orbital, as between the atoms. At the Fermi level it is so large that the named shells are a poor description. Most metals' empty p shells aren't projected on, so their neighbours' counts and shares take in part of that weight."]}, "run_times": {"this_property": ["Our DFT code, r²SCAN single point with density of states (12 atoms, 288 k-points, 1,650-point k-mesh for the density of states): 69 s on 16 vCPUs (AMD EPYC)."]}}